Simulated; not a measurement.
{"formula": "FeRu4Ir4", "space_group": "I4/mmm", "property": "electric field gradients and quadrupole couplings", "method": {"name": "r²SCAN", "program": "dft", "known_error": "These runs use the DFT code's usual PAW data, as the ground state did."}, "notes": ["The gradients are for atoms at rest. Vzz is the tensor's principal value of largest size. A coupling is the size of eQVzz/h, for the isotope's tabulated quadrupole moment Q (Stone, IAEA, INDC(NDS)-0833, 2021).", "Spin–orbit coupling is left out, which can move the gradients at and beside Ir. In our tests it moved some heavy elements' by next to nothing, and Bi's in Bi₂Se₃ by over half.", "The gradients are those of the magnetic state, whose order, uneven filling of the orbitals or slight distortion can give a site a gradient or an asymmetry that the structure's symmetry forbids. Where it makes a site's atoms differ, the largest is given. An NQR line leaves out the hyperfine field of that order, which would split it.", "The remaining notes are on the crystal's structure and ground state.", "r²SCAN puts the magnetic metals Cr, Fe and Co too low in energy beside many of their compounds, so one that has been made can seem unstable, most of all where that element is among its competing phases.", "r²SCAN can give a metal moments that are too large, or that the real one lacks, and can choose the wrong order."], "caution": "Some of these results are doubtful; see the notes after them.", "structure": {"cell": {"a": 8.064, "c": 3.795}, "sites": [["Fe", "2a", 0, 0, 0], ["Ru", "8i", 0.338, 0, 0], ["Ir", "8h", 0.3324, 0.3324, 0]], "relaxed_in": "r²SCAN", "starting_structure": "a calculated one from the Alexandria database"}, "values": {"sites": {"Fe": {"Vzz_1e21_V_per_m2": 0.51, "asymmetry": 0.0}, "Ru": {"Vzz_1e21_V_per_m2": 2.0, "asymmetry": 0.1, "isotope": "101Ru", "quadrupole_coupling_size_MHz": 22.2, "highest_NQR_line_MHz": 6.66}, "Ir": {"Vzz_1e21_V_per_m2": 3.4, "asymmetry": 0.31, "Vzz_axis": "along c", "isotope": "191Ir", "quadrupole_coupling_size_MHz": 67.0, "highest_NQR_line_MHz": 34.0}}}, "ground_state": {"method": "r²SCAN", "program": "dft", "energy_above_hull_meV_per_atom": 83, "magnetic_order": "ferromagnetic"}, "notes_on_the_results": {"notes": ["By Löwdin's projections in the DFT code, Ir's d orbitals hold 7.86 electrons, and dxy + dx²−y² − (dxz + dyz)/2 − dz² is −0.02, with z along the axis of Vzz. These counts move charge from anions to cations, so they compare only between sites with like neighbours, and to about 0.03 electron. A positive imbalance makes Vzz more positive, but uneven p orbitals, which aren't counted, often outweigh it.", "The gradient at Ir is less sure than the known error says.", "At Fe and Ru, a coarser mesh of k-points may change the gradient by up to a quarter, or by 0.04 × 10²¹ V/m² where it is small."]}, "run_times": {"this_property": ["r²SCAN single point with electric field gradients (9 atoms, 3,000 k-points, spin-polarised): 71 s on 16 vCPUs (Intel Xeon).", "r²SCAN single point with electric field gradients on a coarser k-mesh as a check (9 atoms, 1,536 k-points, spin-polarised): 98 s on 4 vCPUs (Intel Xeon).", "r²SCAN single point (9 atoms, 648 k-points, spin-polarised): 73 s on 4 vCPUs (AMD EPYC).", "Together these used 30 vCPU-minutes."]}}